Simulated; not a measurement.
{"formula": "Na2Ni3Cl8", "space_group": "R-3m", "property": "altermagnetism and spin splitting", "method": {"name": "r²SCAN+U (U = 2.4 eV on Ni)", "program": "dft", "known_error": "Its classing of a given order agreed with a second analysis for all 137 antiferromagnets in our tests, so it is as sure as the calculated order and structure."}, "notes": ["These values belong to the calculated collinear order, which may well not be the real one, and another order would have others.", "The remaining notes are on the crystal's structure and ground state.", "In our tests on five chlorides and bromides, the gap in r²SCAN with a U was up to 1.5 eV too narrow.", "r²SCAN+U can choose the wrong magnetic order, or give one to a crystal that really has none."], "caution": "The crystal's structure or ground state is in some doubt; see the notes after the results.", "values": {"is_altermagnet": false, "largest_spin_moment_within_a_sphere_μB": 1.69}, "structure": {"cell": {"a": 7.116, "c": 19.34}, "sites": [["Na", "6c", 0, 0, 0.3402], ["Ni", "9d", 0.5, 0, 0.5], ["Cl", "6c", 0, 0, 0.0981], ["Cl", "18h", 0.1587, 0.8413, 0.2362]], "relaxed_in": "r²SCAN+U (U = 2.4 eV on Ni)", "starting_structure": "a calculated one, made by putting other elements into a structure from the Materials Project or the Crystallography Open Database and relaxing it with the learned potential PET-OMat"}, "ground_state": {"method": "r²SCAN+U", "program": "dft", "energy_above_hull_meV_per_atom": 20, "magnetic_order": "antiferromagnetic", "kind_of_order_is_decided_in_this_method": false}, "notes_on_the_results": {"notes": ["In the calculated order, spins are parallel out to 6.16 Å, and opposed in all of the Ni–Ni pairs at 6.77 Å and in none at 7.12 Å. The real crystal's pattern can be another.", "It isn't an altermagnet, since a translation takes one spin's atoms to the other's, which makes the two spins' bands the same at every k-point. None of the orders that were searched is one.", "The remaining notes are on the crystal's structure and ground state.", "The magnetic order is undecided, since the lowest states are too close to rank with confidence.", "The gap depends on the order: in r²SCAN+U and on the same k-points, another state, with a net moment of 6.0 μB per formula unit, has a gap that is 0.08 eV narrower."]}}